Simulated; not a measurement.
{"formula": "MoMnNi14", "space_group": "P4/mmm", "property": "relaxed structure and formation energy", "method": {"name": "r²SCAN", "program": "dft", "known_error": "On magnetic metals in our tests, it missed measured formation enthalpies by 0.08 eV per atom and volumes by 2% on average. Its competing phases and elements may have used any of our builds. Put on one zero, their energies agreed within 0.13 meV per atom in nine of ten, but about one magnetic run in fifty ended in another state."}, "notes": ["A learned potential took the relaxation's first steps, and DFT finished it. No distortion of lower symmetry was looked for, except any that an order of spins or orbitals brings, so the crystal may be unstable against one.", "The hull is built from a list of measured and predicted phases of these elements, in the same method. Most of those were relaxed by a learned potential and then loosely by DFT, which in a few left the potential's cell as it was.", "In our tests the cohesive energies of 22 transition metals missed by 0.4 eV per atom on average, and a compound carries its elements' errors in proportion.", "The states at the Fermi level are averaged over about 0.1 eV.", "A label such as Ni1 counts that element's sites, in the structure's order.", "The formation energy is relative to bcc Mo, antiferromagnetic δ-Mn (lower in r²SCAN than its usual form) and ferromagnetic fcc Ni.", "Our list of phases has no other structure of this formula, so none was compared.", "r²SCAN can give a metal moments that are too large, or that the real one lacks, and can choose the wrong order."], "values": {"formation_energy_eV_per_atom": -0.024, "energy_above_hull_meV_per_atom": 41, "cohesive_energy_eV_per_atom": 4.65, "band_gap_eV": 0.0, "states_at_fermi_level_per_eV_per_atom": 1.12, "unenhanced_sommerfeld_coefficient_mJ_per_K2_per_mol_of_atoms": 2.65, "density_g_per_cm3": 9.19, "volume_Å3_per_atom": 10.98, "magnetic_order": "ferromagnetic", "kind_of_order_is_decided_in_this_method": true, "net_moment_μB_per_formula_unit": 11.5, "dimensions_of_bonding": 3, "is_polar": false, "nearest_neighbours_Å": {"Ni–Ni": 2.46, "Mn–Ni": 2.5, "Mo–Ni": 2.5}, "neighbours": {"Mo": "12 Ni (4 at 2.50 and 8 at 2.52 Å) [cuboctahedron]", "Mn": "12 Ni (4 at 2.50 and 8 at 2.53 Å) [cuboctahedron]", "Ni1, Ni2 and Ni3": "12 Ni at 2.46 to 2.50 Å [cuboctahedron]", "Ni4": "2 Mo at 2.50 Å, 2 Mn at 2.50 Å and 8 Ni at 2.53 Å [cuboctahedron]", "Ni5": "10 Ni at 2.46 to 2.53 Å, 1 Mo at 2.52 Å and 1 Mn at 2.53 Å [cuboctahedron]"}, "shortest_distances_of_other_pairs_Å": {"Mo–Mn": 3.53}, "lowest_mixture_of_other_formulas": [{"formula": "Ni", "share_of_atoms": 0.5}, {"formula": "MnNi3", "space_group": "Pm-3m", "share_of_atoms": 0.25, "formation_energy_eV_per_atom": -0.203, "structure_is_from": "the Materials Project"}, {"formula": "MoNi3", "space_group": "Pmmn", "share_of_atoms": 0.25, "formation_energy_eV_per_atom": -0.054, "structure_is_from": "the Materials Project"}], "energy_above_that_mixture_meV_per_atom": 41}, "structure": {"cell": {"a": 4.99, "c": 7.054}, "sites": [["Mo", "1a", 0, 0, 0], ["Mn", "1c", 0.5, 0.5, 0], ["Ni", "1b", 0, 0, 0.5], ["Ni", "1d", 0.5, 0.5, 0.5], ["Ni", "2e", 0, 0.5, 0.5], ["Ni", "2f", 0, 0.5, 0], ["Ni", "8r", 0.2497, 0.2497, 0.2562]], "relaxed_in": "r²SCAN", "before_relaxation": {"source": "a calculated one from the Alexandria database", "space_group": "P4/mmm", "cell": {"a": 5.044, "c": 7.089}, "sites": [["Mo", "1a", 0, 0, 0], ["Mn", "1c", 0.5, 0.5, 0], ["Ni", "1b", 0, 0, 0.5], ["Ni", "1d", 0.5, 0.5, 0.5], ["Ni", "2e", 0, 0.5, 0.5], ["Ni", "2f", 0, 0.5, 0], ["Ni", "8r", 0.2504, 0.2504, 0.2538]]}}, "run_times": {"relaxation_and_ground_state": ["The learned potential PET-OMat, first guess at the structure, which DFT may not use (16 atoms): 7 s on 4 vCPUs (Intel Xeon).", "r²SCAN single point, 3 runs (16 atoms, spin-polarised): from 30 s (256 k-points, light settings) to 51 s (64 k-points) on 4 vCPUs (Intel Xeon), summing to 1.9 min.", "r²SCAN single point, 3 runs (spin-polarised): from 64 s (16 atoms, 1,210 k-points) to 9.0 min (64 atoms, 140 k-points) on 16 vCPUs (Intel Xeon), summing to 14 min.", "r²SCAN relaxation, 2 runs (spin-polarised, 5 steps): 35 s (16 atoms, 216 k-points) and 7.0 min (64 atoms, 72 k-points) on 16 vCPUs (Intel Xeon).", "r²SCAN single point, 6 runs (32 atoms, spin-polarised): from 31 s (128 k-points, light settings) to 13 min (432 k-points) on 16 vCPUs, summing to 18 min.", "r²SCAN relaxation (32 atoms, 108 k-points, spin-polarised, 6 steps): 15 min on 16 vCPUs (Intel Xeon).", "r²SCAN single point with band energies (16 atoms, 1,210 k-points, bands at 144 k-points, spin-polarised): 1.9 min on 16 vCPUs (Intel Xeon).", "Together these used 15 vCPU-hours."]}}